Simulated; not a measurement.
{"formula": "Ge2SiSe6", "space_group": "C2/c", "property": "effective masses", "method": {"name": "r²SCAN+rVV10 without spin–orbit coupling or phonons, as the bare bands' conductivity masses, averaged over each edge's carriers at 300 K", "program": "The DFT code and BoltzTraP2 26.3.1", "known_error": "In our tests against HSE06 with spin–orbit coupling, r²SCAN's mean masses were 8% off for the electrons of 12 semiconductors and 13% off for the holes of nine, which were mostly too light."}, "notes": ["A carrier's mass is the harmonic mean over directions.", "The distance to the next band is the least at one k-point, among the states within 0.1 eV of the edge.", "Coordinates of k are in the reciprocal axes of the conventional cell.", "The remaining notes are on the crystal's structure and ground state.", "The gap in r²SCAN+rVV10 is typically 20 to 30% too narrow, by our tests."], "structure": {"cell": {"a": 13.059, "b": 13.3, "c": 6.125, "beta": 115.54}, "sites": [["Ge", "8f", 0.2129, 0.0855, 0.3694], ["Si", "4e", 0, 0.301, 0.25], ["Se", "8f", 0.0974, 0.4013, 0.5819], ["Se", "8f", 0.1134, 0.2216, 0.1092], ["Se", "8f", 0.1529, 0.0737, 0.6799]], "relaxed_in": "r²SCAN+rVV10", "starting_structure": "a calculated one from the Alexandria database"}, "values": {"electron_mass_mₑ": 0.61, "electron_masses_by_direction_mₑ": {"at 2° from the normal to the bc plane": 0.39, "along b": 0.48, "at 2° from c": 3.6}, "electron_density_of_states_mass_mₑ": 0.8, "effective_density_of_conduction_states_at_300_K_per_cm3": 1.8e+19, "conduction_bottom_at": "zone-boundary point k = (0, 1, 0)", "distance_to_the_next_conduction_band_eV": 0.2, "hole_mass_mₑ": 1.3, "hole_masses_by_direction_mₑ": {"at 10° from the normal to the bc plane": 0.97, "along b": 1.0, "at 10° from c": 3.5}, "hole_density_of_states_mass_mₑ": 1.5, "effective_density_of_valence_states_at_300_K_per_cm3": 4.6e+19, "valence_top_at": "zone-boundary point k = (0, 1, 0)", "distance_to_the_next_valence_band_eV": 0.22}, "ground_state": {"method": "r²SCAN+rVV10", "program": "dft", "energy_above_hull_meV_per_atom": 51, "magnetic_order": "none"}, "run_times": {"this_property": ["r²SCAN+rVV10 single point with band energies, 6 runs (18 atoms, 24 k-points): from 13 s (bands at 39 k-points) to 58 s (bands at 320 k-points) on 16 vCPUs (AMD EPYC), summing to 3.5 min.", "BoltzTraP2, band interpolation and Boltzmann transport (18 atoms, 6 bands, 610 irreducible k-points): 14 s on 4 vCPUs (AMD EPYC).", "Together these used 57 vCPU-minutes."]}}